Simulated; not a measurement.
{"formula": "Mg14AgIn", "space_group": "P4/mmm", "property": "electric field gradients and quadrupole couplings", "method": {"name": "r²SCAN", "program": "dft", "known_error": "In our tests on 74 crystals, 83 quadrupole couplings of various elements lay typically 10% from the measured ones, and within 25% four times in five, though small ones can be far off."}, "notes": ["The gradients are for atoms at rest. Vzz is the tensor's principal value of largest size. A coupling is the size of eQVzz/h, for the isotope's tabulated quadrupole moment Q (Stone, IAEA, INDC(NDS)-0833, 2021). A site's number counts its element's sites in the structure's order.", "Spin–orbit coupling is left out, which can move the gradients at and beside In. In our tests it moved some heavy elements' by next to nothing, and Bi's in Bi₂Se₃ by over half."], "caution": "Some of these results are doubtful; see the notes after them.", "structure": {"cell": {"a": 6.378, "c": 8.604}, "sites": [["Mg", "1a", 0, 0, 0], ["Mg", "1c", 0.5, 0.5, 0], ["Mg", "2e", 0, 0.5, 0.5], ["Mg", "2f", 0, 0.5, 0], ["Mg", "8r", 0.2457, 0.2457, 0.26], ["Ag", "1b", 0, 0, 0.5], ["In", "1d", 0.5, 0.5, 0.5]], "relaxed_in": "r²SCAN", "starting_structure": "a calculated one from the Alexandria database"}, "values": {"sites": {"Mg1": {"Vzz_1e21_V_per_m2": null}, "Mg2": {"Vzz_1e21_V_per_m2": 0.13, "asymmetry": 0.0, "isotope": "25Mg", "quadrupole_coupling_size_MHz": 0.608, "highest_NQR_line_MHz": 0.182}, "Mg3": {"Vzz_1e21_V_per_m2": -0.27, "asymmetry": 0.71, "isotope": "25Mg", "quadrupole_coupling_size_MHz": 1.28, "highest_NQR_line_MHz": 0.354}, "Mg4": {"Vzz_1e21_V_per_m2": null}, "Mg5": {"Vzz_1e21_V_per_m2": 0.19, "asymmetry": 0.09, "isotope": "25Mg", "quadrupole_coupling_size_MHz": 0.916, "highest_NQR_line_MHz": 0.274}, "Ag": {"Vzz_1e21_V_per_m2": 1.95, "asymmetry": 0.0}, "In": {"Vzz_1e21_V_per_m2": 2.78, "asymmetry": 0.0, "Vzz_axis": "along c", "isotope": "115In", "quadrupole_coupling_size_MHz": 52.0, "highest_NQR_line_MHz": 8.66}}}, "ground_state": {"method": "r²SCAN", "program": "dft", "energy_above_hull_meV_per_atom": 34, "magnetic_order": "none"}, "notes_on_the_results": {"notes": ["In 10²¹ V/m², Vzz comes out as +0.1 (asymmetry 0.00) at Mg1 and +0.06 (asymmetry 0.41) at Mg4. That isn't given as a value, since it changes much with the k-points.", "At In, a coarser mesh of k-points changes the gradient by 11%.", "By Löwdin's projections, In's p orbital along the axis of Vzz holds 1.26 electrons, and the two across it 1.28 each on average. These counts move charge from anions to cations, so they compare only between sites with like neighbours, and to about 0.03 electron. In our tests an imbalance of under 0.2 electron followed the gradient poorly.", "At Mg2, Mg3, Mg5 and Ag, a coarser mesh of k-points may change the gradient by up to a quarter, or by 0.04 × 10²¹ V/m² where it is small."]}, "run_times": {"this_property": ["r²SCAN single point with electric field gradients (16 atoms, 490 k-points): 12 s on 16 vCPUs (AMD EPYC).", "r²SCAN single point with electric field gradients (16 atoms, 256 k-points): 18 s on 4 vCPUs (AMD EPYC).", "r²SCAN single point (16 atoms, 640 k-points): 19 s on 16 vCPUs (AMD EPYC).", "Together these used 9.5 vCPU-minutes."]}}